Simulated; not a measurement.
{"formula": "HfRh7As2", "space_group": "I4/mmm", "property": "plasma frequency and Fermi velocity", "method": {"name": "r²SCAN", "program": "The DFT code and BoltzTraP2 26.3.1", "known_error": "In our tests on 28 metals, its plasma frequencies missed the measured ones by 13% in the median and were mostly too high, most of all in the magnets Fe and FeSn, at 1.7 and 2.6 times the measured."}, "notes": ["BoltzTraP2 interpolated the bands from 335 irreducible k-points. The sums over the Fermi surface are at 300 K, without spin–orbit coupling. The plasma frequency is Drude's, unscreened. All electrons are taken to have one mean free path λ, which isn't calculated. Correlations that make electrons heavier are left out."], "values": {"plasma_frequency_eV": 3.95, "rms_fermi_velocity_1e5_m_per_s": 3.65, "resistivity_times_mean_free_path_1e-16_ohm_m2": 13.4, "lowest_plasma_frequency_eV": 2.78, "highest_plasma_frequency_eV": 4.42, "resistivity_times_mean_free_path_along_best_axis_1e-16_ohm_m2": 10.8, "resistivity_times_mean_free_path_along_worst_axis_1e-16_ohm_m2": 27.0}, "structure": {"cell": {"a": 3.981, "c": 19.267}, "sites": [["Hf", "2a", 0, 0, 0], ["Rh", "2b", 0, 0, 0.5], ["Rh", "4d", 0, 0.5, 0.25], ["Rh", "8g", 0, 0.5, 0.1005], ["As", "4e", 0, 0, 0.3248]], "relaxed_in": "r²SCAN", "starting_structure": "a calculated one from the Alexandria database"}, "ground_state": {"method": "r²SCAN", "program": "dft", "energy_above_hull_meV_per_atom": 15, "magnetic_order": "none"}, "notes_on_the_results": {"notes": ["The plasma frequency is 4.42 eV in the ab plane and 2.78 along c, with a root mean square of 3.95. On their own k-mesh, these sums have 0.68 states per eV and atom at the Fermi level.", "The resistivity times λ is 10.8 × 10⁻¹⁶ Ω m² in the ab plane and 27.0 along c, with a harmonic mean of 13.4."]}, "run_times": {"this_property": ["r²SCAN single point with band energies (10 atoms, 288 k-points, bands at 60 k-points): 17 s on 4 vCPUs (AMD EPYC).", "r²SCAN single point with band energies, 4 runs (10 atoms, 288 k-points): from 12 s (bands at 157 k-points) to 20 s (bands at 320 k-points) on 16 vCPUs (AMD EPYC), summing to 66 s.", "BoltzTraP2, band interpolation and Boltzmann transport, 3 runs (10 atoms, 9 bands): from 5 s (60 irreducible k-points) to 8 s (335 irreducible k-points) on 4 vCPUs (AMD EPYC), summing to 18 s.", "Together these used 20 vCPU-minutes."]}}